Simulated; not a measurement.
{"formula": "SnO2", "space_group": "P4_2/mnm", "property": "relaxed structure and ground state", "method": {"name": "LAK", "program": "VASP 6.6.1", "in_general": "The crystal is relaxed with density functional theory in VASP, a plane-wave PAW code, using LAK, a meta-GGA functional, with spin. DFT starts from a learned potential's guess (PET-MAD or PET-OMat) where that lies near the starting structure, and from the starting structure too where the guess goes far. A few collinear magnetic orders are tried wherever a moment survives, and the relaxation keeps the starting symmetry unless such an order lowers it. All this is at 0 K, for perfectly ordered crystals, without zero-point energy, spin–orbit coupling, a Hubbard U or long-range dispersion forces. VASP gives the energies, forces and stresses, and our own optimiser moves the atoms and the cell, with the stress corrected for the finite cutoff."}, "structure": {"cell": {"a": 4.791, "c": 3.229}, "sites": [["Sn", "2a", 0, 0, 0], ["O", "4f", 0.3063, 0.3063, 0]], "relaxed_in": "LAK", "starting_structure": "a measured one from the Crystallography Open Database", "before_relaxation": {"space_group": "P4_2/mnm", "cell": {"a": 4.737, "c": 3.186}, "sites": [["Sn", "2a", 0, 0, 0], ["O", "4f", 0.3056, 0.3056, 0]]}}, "values": {"volume_Å3_per_atom": 12.35, "density_g_per_cm3": 6.75, "formation_energy_eV_per_atom": -1.925, "band_gap_eV": 1.84, "least_direct_gap_eV": 1.84, "magnetic_order": "none"}, "measured": ["Measured at an unlisted temperature: a = 4.737 Å and c = 3.186 Å (Bolzan et al., Acta Crystallographica B, 1997; COD 2101853). The relaxed volume is 3.7% larger. In the measured cell, the relaxed fractional coordinates put every atom within 0.01 Å of its measured place."], "notes_on_the_results": {"notes": ["Relaxed SnO₂: space group P4_2/mnm, 6 atoms in the primitive cell, 12.35 Å³ per atom, 6.75 g/cm³", "Neighbours: Sn has 6 O at 2.08 Å [SnO₆ octahedron, angles 78 to 102°]. O has 3 Sn at 2.08 Å. The shortest Sn–Sn distance is 3.23 Å.", "Formation energy: −1.925 eV per atom, from grey Sn (space group Fd-3m) and O₂ molecules.", "Magnetism: no moments survive from a start with parallel spins.", "Band gap (LAK): 1.84 eV, direct, at Γ."]}, "run_times": {"this_calculation": ["VASP, LAK single point, 2 runs (6 atoms): 78 s (250 k-points) and 91 s (72 k-points, spin-polarised, light settings) on 4 vCPUs.", "The learned potential PET-OMat, finite-difference Hessian to precondition DFT's relaxation, 2 runs (6 atoms): 8 to 14 s each on 4 vCPUs (AMD EPYC).", "VASP, LAK relaxation, 2 runs (6 atoms, 3 steps): 1.8 min (72 k-points) and 2.9 min (250 k-points) on 4 vCPUs (AMD EPYC).", "VASP, LAK single point with band energies (6 atoms, 175 k-points, bands at 96 k-points): 3.1 min on 4 vCPUs (AMD EPYC).", "Together these used 44 vCPU-minutes."]}}